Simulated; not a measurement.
{"formula": "CsRbGa3", "space_group": "I4/mmm", "property": "effective masses", "method": {"name": "r²SCAN without spin–orbit coupling or phonons, as the bare bands' conductivity masses, averaged over each edge's carriers at 300 K", "program": "The DFT code and BoltzTraP2 26.3.1"}, "notes": ["A carrier's mass is the harmonic mean over directions.", "The distance to the next band is the least at one k-point, among the states within 0.1 eV of the edge.", "Coordinates of k are in the reciprocal axes of the conventional cell."], "caution": "Some of these results are doubtful; see the notes after them.", "structure": {"cell": {"a": 6.192, "c": 16.038}, "sites": [["Cs", "4d", 0, 0.5, 0.25], ["Rb", "4e", 0, 0, 0.3926], ["Ga", "4e", 0, 0, 0.1265], ["Ga", "8i", 0.2937, 0, 0]], "relaxed_in": "r²SCAN", "starting_structure": "a calculated one from the Open Quantum Materials Database"}, "values": {"electron_mass_mₑ": 0.16, "electron_masses_by_direction_mₑ": {"in the ab plane": 0.11, "along c": 0.92}, "electron_density_of_states_mass_mₑ": 0.37, "effective_density_of_conduction_states_at_300_K_per_cm3": 5.6e+18, "conduction_bottom_at": "Γ", "distance_to_the_next_conduction_band_eV": 0.4, "hole_mass_mₑ": 0.6, "hole_masses_by_direction_mₑ": {"in the ab plane": 0.41, "along c": 8.8}, "hole_density_of_states_mass_mₑ": 1.3, "effective_density_of_valence_states_at_300_K_per_cm3": 3.7e+19, "valence_top_at": "zone-boundary point k = (0.5, 0.5, 0)", "distance_to_the_next_valence_band_eV": 0.69}, "ground_state": {"method": "r²SCAN", "program": "dft", "energy_above_hull_meV_per_atom": 5, "magnetic_order": "none"}, "notes_on_the_results": {"notes": ["The gap of these bands, 0.12 eV, is well under HSE06's with spin–orbit coupling, 0.25, so a light band's mass is probably too light.", "The remaining notes are on the crystal's structure and ground state.", "In r²SCAN, a gap as narrow as this crystal's is often half the real one, or less."], "on_the_method": {"known_error": "These bands' gap is far from HSE06's, which our tests don't cover, and a light band's mass can then be off by a factor of two or more."}}, "run_times": {"this_property": ["r²SCAN single point with band energies (10 atoms, 75 k-points, bands at 27 k-points): 23 s on 4 vCPUs (Intel Xeon).", "r²SCAN single point with band energies, 5 runs (10 atoms, 75 k-points): from 13 s (bands at 150 k-points) to 36 s (bands at 320 k-points) on 16 vCPUs (Intel Xeon), summing to 1.7 min.", "BoltzTraP2, band interpolation and Boltzmann transport (10 atoms, 3 bands, 505 irreducible k-points): 8 s on 4 vCPUs (AMD EPYC).", "Together these used 29 vCPU-minutes."]}}